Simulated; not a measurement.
{"formula": "KSi2P3", "space_group": "C2/c", "property": "relaxed structure and ground state", "method": {"name": "PBE", "program": "VASP 6.6.1", "in_general": "The crystal is relaxed with density functional theory in VASP, a plane-wave PAW code, using PBE, a GGA functional, with spin. DFT starts from a learned potential's guess (PET-MAD or PET-OMat) where that lies near the starting structure, and from the starting structure too where the guess goes far. A few collinear magnetic orders are tried wherever a moment survives, and the relaxation keeps the starting symmetry unless such an order lowers it. All this is at 0 K, for perfectly ordered crystals, without zero-point energy, spin–orbit coupling, a Hubbard U or long-range dispersion forces. VASP gives the energies, forces and stresses, and our own optimiser moves the atoms and the cell, with the stress corrected for the finite cutoff."}, "structure": {"cell": {"a": 10.216, "b": 10.216, "c": 21.372, "beta": 96.86}, "sites": [["K", "8f", 0.0788, 0.1878, 0.0663], ["K", "8f", 0.1706, 0.4372, 0.4336], ["Si", "4e", 0, 0.0607, 0.25], ["Si", "4e", 0, 0.5643, 0.25], ["Si", "8f", 0.0307, 0.1875, 0.8727], ["Si", "8f", 0.2194, 0.4375, 0.6277], ["Si", "8f", 0.2482, 0.1875, 0.75], ["P", "8f", 0.0789, 0.3128, 0.5649], ["P", "8f", 0.1009, 0.4296, 0.1849], ["P", "8f", 0.1165, 0.0544, 0.6838], ["P", "8f", 0.1334, 0.1953, 0.3151], ["P", "8f", 0.1497, 0.3206, 0.8161], ["P", "8f", 0.1716, 0.0623, 0.9352]], "relaxed_in": "PBE", "starting_structure": "a measured one from the Crystallography Open Database", "before_relaxation": {"space_group": "C2/c", "cell": {"a": 10.133, "b": 10.138, "c": 21.118, "beta": 96.88}, "sites": [["K", "8f", 0.079, 0.1879, 0.067], ["K", "8f", 0.1706, 0.4373, 0.433], ["Si", "4e", 0, 0.061, 0.25], ["Si", "4e", 0, 0.564, 0.25], ["Si", "8f", 0.031, 0.1875, 0.8736], ["Si", "8f", 0.2192, 0.4375, 0.6266], ["Si", "8f", 0.2484, 0.1877, 0.75], ["P", "8f", 0.0787, 0.3125, 0.5639], ["P", "8f", 0.1013, 0.4301, 0.1847], ["P", "8f", 0.1156, 0.0556, 0.6838], ["P", "8f", 0.134, 0.1953, 0.3153], ["P", "8f", 0.1488, 0.3195, 0.8164], ["P", "8f", 0.1718, 0.0623, 0.9361]]}}, "values": {"volume_Å3_per_atom": 23.07, "density_g_per_cm3": 2.26, "formation_energy_eV_per_atom": -0.374, "band_gap_eV": 1.02, "least_direct_gap_eV": 1.13, "magnetic_order": "none"}, "measured": ["Measured at an unlisted temperature: a = 10.133 Å, b = 10.138 Å, c = 21.118 Å and β = 96.88° (Feng et al., Journal of Solid State Chemistry, 2013; COD 1562574). The relaxed volume is 2.8% larger. In the measured cell, the relaxed fractional coordinates put every atom within 0.03 Å of its measured place."], "notes_on_the_results": {"notes": ["Relaxed KSi₂P₃: space group C2/c, 48 atoms in the primitive cell, 23.07 Å³ per atom, 2.26 g/cm³", "Neighbours: K1 and K2 have 8 P at 3.32 to 3.61 Å and 2 K at 3.60 to 3.62 Å. Si1, Si2 and Si5 have 4 P at 2.28 to 2.29 Å [SiP₄ tetrahedron, angles 104 to 118°]. Si3 and Si4 have 4 P at 2.24 to 2.27 Å [SiP₄ tetrahedron, angles 107 to 116°]. P1 and P6 have 2 Si at 2.24 Å (107° apart) and 4 K at 3.32 to 3.61 Å. P2, P3, P4 and P5 have 3 Si at 2.27 to 2.29 Å and 2 K at 3.51 to 3.53 Å. The shortest Si–Si distance is 3.59 Å.", "Formation energy: −0.374 eV per atom, from bcc K (space group Im-3m), Si (space group Fd-3m) and black P (space group Cmce; measured enthalpies usually start from red P or else from white P, which lies higher).", "Magnetism: no moments survive from a start with parallel spins.", "Band gap (PBE): 1.02 eV, indirect, from a point near k = (0.27, 0.27, 0) to Γ. At their nearest, the two edges' k-points lie 0.23 Å⁻¹ apart. The least direct gap is 1.13 eV, at Γ. Here k is in the reciprocal axes of the conventional cell."]}, "run_times": {"this_calculation": ["The learned potential PET-MAD, first guess at the structure, which DFT may not use (48 atoms): 13 s on 4 vCPUs (AMD EPYC).", "VASP, PBE single point, 2 runs (48 atoms): 3.5 min (18 k-points) and 4.4 min (9 k-points, spin-polarised, light settings) on 32 vCPUs (AMD EPYC).", "The learned potential PET-OMat, finite-difference Hessian to precondition DFT's relaxation (48 atoms): 16 s on 4 vCPUs (Intel Xeon).", "VASP, PBE relaxation (48 atoms, 15 k-points, 3 steps): 8.0 min on 32 vCPUs (AMD EPYC).", "VASP, PBE single point with band energies (48 atoms, 15 k-points, bands at 101 k-points): 21 min on 32 vCPUs (AMD EPYC).", "Together these used 20 vCPU-hours."]}}